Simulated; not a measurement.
{"step": "Mo(C6H6)2* → Mo(C6H6)* + C6H6*", "covered_by": "H*, 8 in the cell, or 4.6 a nm²", "abbreviations": {"C6H6": "benzene, C6H6"}, "face": "Mo(110)", "about": "Part of a network of reactions for the thermal atomic layer deposition of Mo on itself. The slab was cut from the crystal at rev-vdW-DF2's lattice (a = 3.149 Å), and is 6.7 Å thick, with its lowest 50% of atoms held. In rev-vdW-DF2's tests of this slab with Cl, CO and an adatom, a finer k-mesh than the energies' moved an energy of adsorption by up to 0.03 eV (1.5%), a wider cell (where the site was the same) by 0.02 eV (0.8%), and more held layers by 0.02 eV (0.9%), where the percentages are of those energies' mean size. ", "method": "Plane-wave PAW DFT in our DFT code. rev-vdW-DF2 made the structures and vibrations, from starts that learned potentials proposed, and r²SCAN+rVV10, optB88-vdW and RPBE are single points on those structures. optB88-vdW is close kin to rev-vdW-DF2, so their agreement shows little. RPBE has no dispersion, so it binds large fragments too weakly, to the slab and to each other. A star marks what is adsorbed. Energies are electronic, with no zero-point energy unless they say so. PET-MAD ran with D3 dispersion. The slab is Mo100, with its lowest 50 atoms held, in a cell of 1.75 nm² by 27.5 Å, with a dipole correction. Its k-mesh is 2×2 shifted for structures and 3×3 for energies, which are extrapolated from a Gaussian smearing of 0.2 eV. Each energy had a search for lower electronic states. rev-vdW-DF2's also tested for a magnet, and the other methods have spin only where it found one. In a bond or a structure the slab's atoms are marked (s) and the layer's (l), and z is from the slab's highest atom under the layer alone. Atoms count as bonded within 1.22 times the sum of their covalent radii plus 0.1 Å, and hollows of different stacking aren't told apart. Wavenumbers are with the slab held still, so by the reduced mass the stretch of a bond to one of its atoms is too low, by up to about half where that atom is much the lighter. The layer is held still too, so the stretch of a heavy atom's bond to one of its light atoms can be several times too low. The layer's copies are spectators, and whatever the equation names is added to them. Every structure has that same count, which stay whole on the slab but are arranged anew, and its energy is taken against the layer alone, as its own search arranged it, which needn't be the lowest way. What is added can squeeze the spectators into the rest of a small cell, which can cost more than on a wide face at this coverage. Only a metal atom that is added, bare or in a complex, may bond to spectators, and not if one of its ligands is their like. Any other bond to one counts as another species, and so as another step. Whether such a layer would form, or last at a process's temperature, isn't tested here. Each reactant and product is at its lowest found, in a cell of its own with the whole layer. But Mo(C6H6)2* was sought by landing the free molecule, so a lower form may lie behind a barrier. A path may pass through such a form, and the values still count from the given one.", "the_layer_alone_in_rev-vdW-DF2": {"copies_by_their_bonds": {"H to 3 Mo": 8}}, "search": "The learned potential PET-MAD began 64 scans, and refined the lowest. DFT tried 4 of its lowest paths, and a lower one may exist. Moves between sites, of the spectators too, are taken to be faster than the step.", "known_errors": ["Against 15 barriers of small molecules on Ru, Rh, Ir and NiAl, derived from measurements (three are those of functionals that match molecular beams, one of them RPBE), the mean absolute error was 0.41 eV (46% of the mean size) in rev-vdW-DF2, 0.50 (55%) in r²SCAN+rVV10, 0.35 (39%) in optB88-vdW and 0.16 (18%) in RPBE. On average rev-vdW-DF2 put the 7 from the gas 0.56 eV (77%) too low, the 5 splittings on the surface 0.29 eV (31%) too low and the 3 recombinations 0.28 eV (22%) too high. In rev-vdW-DF2, 29 differences between them of over 0.2 eV (0.87 on average) were 58% off, and 86% had the right sign. So rev-vdW-DF2 missed our pass mark (0.2 eV and 25%, with differences under 50% off and 85% right in sign). RPBE met it. Trends between faces are barely tested. No measured case had a halogen, a precursor or a large ligand, or was on Mo or a silicide.", "In all 26 whole reactions that were checked against tabulated enthalpies (of metal halides, carbonyls and RuO₄), all four methods put the way from the gaseous precursor to the film too far uphill, by a mean 1.6 to 1.9 eV a molecule (47% to 57% of the mean size). Their spread doesn't show this error, and how it's shared among the steps is unknown.", "That check is of clean faces. Among spectators only two values were checked, water's binding among O on Ru and CO's barrier to burning among O on Rh (with 0.44 of a layer, against the measured 0.5), and the mean absolute error was 0.18 eV (20% of the mean size) in rev-vdW-DF2, 0.33 (37%) in r²SCAN+rVV10, 0.18 (21%) in optB88-vdW and 0.27 (30%) in RPBE. These are too few for a pass.", "A lower arrangement may exist. A fragment that is no step's reactant has seldom had such a start.", "Of 161 random states and tops on covered faces, a search twice as long from another seed found one lower by over 0.1 eV for 29 (18%), by 1.12 eV at most, and only a higher one for 25. It found one for 1 of the 2 that had none.", "In 14 random cases with no spin in the narrower cells, VASP's r²SCAN+rVV10 gave the saddles' heights over their two ends within 0.008 eV of this program's on average (1.0% of their mean size), and 0.04 eV at worst."], "outcome": "On the lowest proposed path DFT couldn't converge this step's saddle, so the barrier is only an estimate, which may be too high or too low. The top is no stationary point: DFT relaxed it with its reacting coordinates held where PET-MAD's path was highest, and with springs on any other bond within the adsorbate that was about to part. Its distances from the slab were held too, as a first relaxation slid away from that point or was otherwise unsound. ", "in_rev-vdW-DF2": {"apart": {"Mo(C6H6)2*": "C to 3 Mo; C to 1 Mo (×5)"}, "at_the_top": {"bonds_to_the_slab_Å": {"C2–Mo(s)": [2.22], "C4–Mo(s)": [2.6, 2.68], "C6–Mo(s)": [2.2], "C8–Mo(s)": [2.36, 2.53, 2.65], "C10–Mo(s)": [2.2], "C12–Mo(s)": [2.4, 2.46]}, "own_bonds_Å": {"C2–C4": 1.44, "C4–C6": 1.44, "C6–C8": 1.48, "Mo1–C10": 2.18, "C8–C10": 1.49, "C10–H11": 1.17, "C2–C12": 1.48, "C10–C12": 1.49, "Mo1–C14": 2.2, "Mo1–C16": 2.2, "C14–C16": 1.43, "Mo1–C18": 2.17, "C16–C18": 1.43, "Mo1–C20": 2.15, "C18–C20": 1.44, "Mo1–C22": 2.17, "C20–C22": 1.43, "Mo1–C24": 2.19, "C14–C24": 1.43, "C22–C24": 1.43}, "bader_charge_e": -0.89, "bader_charges_e": {"Mo1": 1.1, "C2": -0.18, "C4": -0.15, "C6": -0.2, "C8": -0.29, "C10": -0.45, "C12": -0.31, "C14": -0.14, "C16": -0.13, "C18": -0.14, "C20": -0.15, "C22": -0.15, "C24": -0.14}, "work_function_eV": {"the_layer_alone": 4.85, "with_it": 3.98}, "wavenumbers_cm-1": "5i 25 38 59 66 76 127 131 195 240 313 326 386 399 412 438 440 492 517 534 560 564 604 617 618 673 745 752 780 786 791 808 815 823 826 840 849 872 889 914 953 976 978 989 989 1000 1036 1096 1104 1111 1116 1184 1207 1245 1292 1297 1335 1385 1390 1393 1394 1445 1447 2214 2760 2775 3047 3058 3068 3086 3091 3094 3101 3103 3110", "to_the_nearest_spectators_Å": ["C2–H(l) 2.63", "H13–H(l) 3.46", "H7–H(l) 3.60"]}}, "notes": ["The clean face's top is no saddle.", "The two faces' tops are bound in unlike ways, so their difference includes a change of path."], "doubts": ["The barrier to getting through the layer from the gas has no estimate here, and may be what limits this step."], "run_times": ["a search for a fragment's layers with the learned potential PET-MAD (142 atoms): 2,122 s on 16 vCPUs (AMD EPYC).", "anneals by molecular dynamics, and relaxations with a learned potential, and not DFT (108 atoms): 107 s on one shared H100.", "relaxations with a learned potential, and not DFT (108 atoms): 2 s on one shared H100.", "rev-vdW-DF2 relaxation of a slab in our DFT code, 4 runs (108 atoms): 71 to 119 s each on 16 vCPUs (AMD EPYC).", "rev-vdW-DF2 single point on a slab in our DFT code, with a search for lower electronic states, 2 runs (108 atoms): 67 to 314 s each on 16 vCPUs (AMD EPYC).", "a search for a fragment's poses with the learned potential PET-MAD (125 atoms): 539 s on 16 vCPUs (AMD EPYC).", "a search for a step's saddles with the learned potential PET-MAD, 2 runs (125 to 133 atoms): 5,994 to 6,172 s each on 16 vCPUs (AMD EPYC).", "a search for a fragment's poses among spectators with the learned potential PET-MAD (133 atoms): 280 s on 16 vCPUs (AMD EPYC).", "rev-vdW-DF2 search for a saddle and its ends in our DFT code, with the learned potential PET-MAD choosing the steps (133 atoms): 9,817 s on 16 vCPUs (AMD EPYC).", "a run of our DFT code that needed more memory, 2 runs (108 to 133 atoms): 446 to 527 s each on 16 vCPUs (AMD EPYC).", "rev-vdW-DF2 single point on a slab in our DFT code, with a search for lower electronic states, 2 runs (108 to 133 atoms): 233 to 803 s each on 32 vCPUs (AMD EPYC, Intel Xeon).", "r²SCAN+rVV10 single point on a slab in our DFT code, with a search for lower electronic states, 2 runs (108 to 133 atoms): 252 to 575 s each on 16 vCPUs (AMD EPYC, Intel Xeon).", "optB88-vdW single point on a slab in our DFT code, with a search for lower electronic states, 2 runs (108 to 133 atoms): 94 to 192 s each on 16 vCPUs (AMD EPYC).", "RPBE single point on a slab in our DFT code, with a search for lower electronic states, 2 runs (108 to 133 atoms): 73 to 151 s each on 16 vCPUs (AMD EPYC).", "rev-vdW-DF2 relaxation of a held top in our DFT code, with the learned potential PET-MAD choosing the steps (133 atoms): 266 s on 16 vCPUs (AMD EPYC).", "rev-vdW-DF2 force constants of an adsorbate by finite differences in our DFT code, 5 runs (133 atoms): 1,690 to 2,038 s each on 16 vCPUs (AMD EPYC)."]}